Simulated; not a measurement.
{"formula": "Zr6MnSb2", "space_group": "P-62m", "property": "plasma frequency and Fermi velocity", "method": {"name": "r²SCAN", "program": "The DFT code and BoltzTraP2 26.3.1", "known_error": "In our tests on 28 metals, its plasma frequencies missed the measured ones by 13% in the median and were mostly too high, most of all in the magnets Fe and FeSn, at 1.7 and 2.6 times the measured."}, "notes": ["BoltzTraP2 interpolated the bands from 112 irreducible k-points. The sums over the Fermi surface are at 300 K, without spin–orbit coupling. The plasma frequency is Drude's, unscreened. All electrons are taken to have one mean free path λ, which isn't calculated. Correlations that make electrons heavier are left out.", "These are the figures of the magnetic order that is given, and can change much with that order.", "The remaining notes are on the crystal's structure and ground state.", "r²SCAN can give a metal moments that are too large, or that the real one lacks, and can choose the wrong order."], "values": {"plasma_frequency_eV": 2.03, "rms_fermi_velocity_1e5_m_per_s": 2.51, "resistivity_times_mean_free_path_1e-16_ohm_m2": 32.3, "lowest_plasma_frequency_eV": 1.18, "highest_plasma_frequency_eV": 3.1, "resistivity_times_mean_free_path_along_best_axis_1e-16_ohm_m2": 14.0, "resistivity_times_mean_free_path_along_worst_axis_1e-16_ohm_m2": 92.5}, "structure": {"cell": {"a": 7.754, "c": 3.773}, "sites": [["Zr", "3f", 0.4022, 0, 0], ["Zr", "3g", 0.7575, 0, 0.5], ["Mn", "1a", 0, 0, 0], ["Sb", "2d", "1/3", "2/3", 0.5]], "relaxed_in": "r²SCAN", "starting_structure": "a calculated one from the Open Quantum Materials Database"}, "ground_state": {"method": "r²SCAN", "program": "dft", "energy_above_hull_meV_per_atom": 0, "magnetic_order": "antiferromagnetic"}, "notes_on_the_results": {"notes": ["The plasma frequency is 1.18 eV in the ab plane and 3.10 along c, with a root mean square of 2.03. On their own k-mesh, these sums have 0.55 states per eV and atom at the Fermi level.", "The resistivity times λ is 92.5 × 10⁻¹⁶ Ω m² in the ab plane and 14.0 along c, with a harmonic mean of 32.3."]}, "run_times": {"this_property": ["r²SCAN single point with band energies, 3 runs (18 atoms, 312 k-points, spin-polarised): from 82 s (bands at 48 k-points) to 3.7 min (bands at 320 k-points) on 16 vCPUs (AMD EPYC), summing to 7.5 min.", "BoltzTraP2, band interpolation and Boltzmann transport, 2 runs (18 atoms, 22 bands): 5 s (48 irreducible k-points) and 5 s (112 irreducible k-points) on 4 vCPUs (AMD EPYC).", "Together these used 2.0 vCPU-hours."]}}